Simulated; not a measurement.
{"formula": "LaPdAuGa2", "space_group": "P4/nmm", "property": "Mössbauer parameters", "of": {"nucleus": "197Au"}, "method": {"name": "r²SCAN", "program": "dft", "known_error": "Those of linear gold(I) were 11 to 38% too small, and those of square-planar gold(III) up to 1.9 mm/s off, most of all where the measured one is near zero."}, "notes": ["Spin–orbit coupling is left out, which can move the gradients at and beside Au. In our tests it moved some heavy elements' by next to nothing, and Bi's in Bi₂Se₃ by over half.", "The line was fitted to shifts from −1.47 to +2.45 mm/s, so one outside that range may be further off."], "structure": {"origin_choice": 2, "cell": {"a": 4.436, "c": 10.279}, "sites": [["La", "2c", 0.25, 0.25, 0.2498], ["Pd", "2a", 0.75, 0.25, 0], ["Au", "2c", 0.25, 0.25, 0.6356], ["Ga", "2b", 0.75, 0.25, 0.5], ["Ga", "2c", 0.25, 0.25, 0.884]], "relaxed_in": "r²SCAN", "starting_structure": "a calculated one from the Open Quantum Materials Database"}, "values": {"sites": {"Au": {"isomer_shift_mm_per_s": null, "quadrupole_splitting_mm_per_s": 0.28, "Vzz_1e21_V_per_m2": 2.61, "asymmetry": 0, "Vzz_axis": "along c (towards a neighbouring Ga)"}}}, "ground_state": {"method": "r²SCAN", "program": "dft", "energy_above_hull_meV_per_atom": 0, "magnetic_order": "none"}, "notes_on_the_results": {"notes": ["The parameters are for atoms at rest. Velocities are for the γ ray of 77.3 keV. The splitting has the sign of eQVzz, for the ground level's tabulated quadrupole moment Q of +547 mb (Stone, IAEA, INDC(NDS)-0833, 2021).", "At Au the isomer shift comes out as +4.65 mm/s.", "By Löwdin's projections in the DFT code, Au's d orbitals hold 9.51 electrons, and dxy + dx²−y² − (dxz + dyz)/2 − dz² is −0.02, with z along the axis of Vzz. These counts move charge from anions to cations, so they compare only between sites with like neighbours, and to about 0.03 electron. A positive imbalance makes Vzz more positive, but uneven p orbitals, which aren't counted, often outweigh it.", "The isomer shift is against a source in Pt, from the density at the nucleus by a straight line that is fitted to the measured shifts of 12 sites. It misses those by nearly a fifth of their range, so the shift isn't given as a value."]}, "run_times": {"this_property": ["r²SCAN single point with electric field gradients (10 atoms, 1,960 k-points): 2.3 min on 4 vCPUs (Intel Xeon).", "r²SCAN single point with electric field gradients on a coarser k-mesh as a check (10 atoms, 968 k-points): 76 s on 4 vCPUs (Intel Xeon).", "r²SCAN single point (10 atoms, 432 k-points): 35 s on 4 vCPUs (AMD EPYC).", "Together these used 17 vCPU-minutes."]}}